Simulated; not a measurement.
{"formula": "BaMg2Bi2", "space_group": "P-3m1", "property": "point defect", "of": {"defect": "Ba vacancy"}, "method": {"name": "HSE06 supercell at one k-point, with the atoms held where r²SCAN+rVV10 left them after a search in PBEsol, and corrected for its size", "program": "VASP 6.6.1, with our DFT code for the band gap and the permittivities, and pydefect 0.10.1 for the correction", "known_error": "This sort of defect wasn't checked systematically, but donors' levels deeper than 0.1 eV were 0.3 eV from measured ones on average, and anion vacancies' 0.5 eV."}, "notes": ["Charges from +2 to −2 were calculated, in a supercell of 50 atoms whose images lie 11.8 Å apart. There, at one mean-value k-point, away from Γ, VASP relaxed 16 defect structures with PBEsol, and then, with r²SCAN+rVV10, the best at each charge that the defect held. A relaxation stops, often at its first step in the second functional, once it is predicted to gain under 4 meV more in the first or 8 meV in the second, and that gain is counted. One that runs out of steps may have up to 50 meV left. The size correction (after Kumagai and Oba) uses a static permittivity of 15.5 to 17.2 by axis.", "At a charge of 0 or above, the vacancy's holes can bond the anions around it in many ways. So further starting structures brought those anions together, or moved one towards the empty site. The most promising new structures, if any, were also relaxed in r²SCAN+rVV10, and count where it finds them clearly lower. A still lower one isn't ruled out.", "A shallow level's depth isn't the hybrid's own, since the model takes its mass and permittivity from the study in r²SCAN.", "The remaining notes are on the crystal's structure and ground state.", "The ground state's two gaps alone don't show whether spin–orbit coupling has inverted the bands.", "Without spin–orbit coupling, the gap in r²SCAN+rVV10 of a compound of Pb, Bi or Po can be far wider than the real one, as it is in PbTe and Bi₂Te₃.", "With spin–orbit coupling a gap in r²SCAN+rVV10 is usually too narrow, unless the bands are inverted, so it needn't be nearer the real one than the gap without."], "caution": "Some of these results are doubtful; see the notes after them.", "structure": {"cell": {"a": 4.864, "c": 8.247}, "sites": [["Ba", "1a", 0, 0, 0], ["Mg", "2d", "1/3", "2/3", 0.3778], ["Bi", "2d", "1/3", "2/3", 0.7357]], "relaxed_in": "r²SCAN+rVV10", "starting_structure": "a measured one from the Crystallography Open Database"}, "values": {"host_band_gap_eV": 1.12, "stable_charges": [0, -1, -2], "transition_levels": [{"charges": "0/-1", "above_valence_band_eV": 0.02, "below_conduction_band_eV": 1.1, "kind": "shallow acceptor"}, {"charges": "-1/-2", "above_valence_band_eV": 0.07, "below_conduction_band_eV": 1.05, "kind": "shallow acceptor"}]}, "ground_state": {"method": "r²SCAN+rVV10", "program": "our DFT code", "energy_above_hull_meV_per_atom": 0, "magnetic_order": "none"}, "notes_on_the_results": {"notes": ["VASP then ran HSE06 on two of the defect's structures and on the perfect cell, with the atoms held. Those are the states that were stable in r²SCAN or might become so, and the hybrid hasn't tested any other charge. The valence-band top is the perfect cell's highest level, moved by r²SCAN's step from its k-point to the true top, and the gap of 1.1 eV is HSE06's by our DFT code. These values leave out spin–orbit coupling, which narrows the ground state's gap by 0.59 eV.", "As the Fermi level rises through the gap, the defect's charge goes from 0 to −1, then −2. (0/−1) is shallow: no deeper state of its hole was found, and a hydrogen-like model with a calculated band mass of 0.33 free-electron masses binds it by roughly 0.018 eV. (−1/−2) is shallow: no deeper state of its hole was found, and a hydrogen-like model with a calculated band mass of 0.33 free-electron masses binds it by roughly 0.071 eV. No positive state was found to be stable in the gap.", "Counting from the valence-band top, the study from r²SCAN+rVV10's energies, in the same gap, has (0/−1) shallow, about 0.018 eV from the valence-band top by a hydrogen-like model; (−1/−2) shallow, about 0.071 eV from the valence-band top by a hydrogen-like model.", "At a charge of −2, its 6 nearest Bi (at first 3.56 Å away) move about 0.05 Å inwards, and its 6 nearest Mg (at first 4.19 Å away) move about 0.05 Å inwards.", "In HSE06 some of the charge is in a band at a charge of −1, so that state is left out.", "These further numbers aren't settled. A state at a charge of −1 isn't counted, since some of the charge is in a band. If it is counted, then by HSE06's own states, at −1 and −2, (−1/−2) lies 0.12 eV above the valence-band top. The energy of so spread a hole depends on the cell. At its one k-point, the perfect crystal's highest filled level lies 0.25 eV below the valence-band top, and the hole gains up to 0.08 eV by exchange with itself."]}, "run_times": {"this_property": ["Our DFT code, r²SCAN single point, 2 runs (5 atoms): 4 s (75 k-points) and 6 s (288 k-points) on 4 vCPUs (AMD EPYC).", "Our DFT code, r²SCAN single point with band energies, 4 runs (5 atoms): from 5 s (75 k-points, bands at 12 k-points) to 8 s (75 k-points, bands at 68 k-points) on 4 vCPUs (AMD EPYC), summing to 26 s.", "Our DFT code, HSE06 single point with band energies (5 atoms, 144 k-points, bands at 2 k-points): 38 s on 16 vCPUs (AMD EPYC).", "Our DFT code, r²SCAN DFPT Γ-point phonons, permittivity and Born charges with their ground state (5 atoms, 196 k-points, 847-point k-mesh for the density and further k-points of its own for the field's response): 57 s on 16 vCPUs (AMD EPYC).", "pydefect, finite-size charge corrections, 17 runs: 2 to 3 s each on 4 vCPUs, summing to 37 s.", "Its runs, timed or not, include those on the perfect crystal, and the semilocal search for the defect's structures."]}}